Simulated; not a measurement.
{"formula": "As2Se3", "space_group": "P-1", "property": "point defect", "of": {"defect": "F on Se's site", "site": ["Se", "2i", 0.3219, 0.7824, 0.8853]}, "method": {"name": "r²SCAN+rVV10 supercell at one k-point, searched from several starting structures in PBEsol, corrected for its size, and set against HSE06's band edges", "program": "VASP 6.6.1, with our DFT code for the band edges and the permittivity, and pydefect 0.10.1 for the correction"}, "notes": ["F₂ is taken as no richer than at 1000 K and 1 bar, and all else is at 0 K.", "Only the nearest neighbours are listed, so longer bonds may be left out.", "The remaining notes are on the crystal's structure and ground state.", "The gap in r²SCAN+rVV10 is typically 20 to 30% too narrow, by our tests."], "values": {"host_band_gap_eV": 1.9, "stable_charges": [1, -1], "transition_levels": [{"charges": "+1/-1", "above_valence_band_eV": 0.69, "below_conduction_band_eV": 1.21}], "formation_energy_with_fermi_level_at_valence_band_top_eV": {"+1": 0.58, "0": 1.59, "-1": 1.96}, "formation_energy_with_fermi_level_in_mid_gap_eV": 1.01, "growth_for_these_energies": {"favours_the_defect": "most", "chemical_potentials_from_elements_at_0_K_eV": {"F": -3.04, "Se": -0.14}, "in_equilibrium_with": ["solid As₄Se₄ from the Materials Project", "solid AsF₃ from the Materials Project"]}, "capture_of_a_carrier": {"charge_before": 0, "captures": "hole", "zero_phonon_line_eV": 1.01, "relaxation_energy_eV": 0.44, "mean_phonon_energy_meV": 12, "huang_rhys_factor": 36.3, "classical_barrier_to_nonradiative_capture_eV": 0.19, "emission_peak_if_radiative_eV": 0.57, "emission_width_at_300_K_eV": 0.36}}, "structure": {"cell": {"a": 6.063, "b": 9.103, "c": 10.547, "alpha": 102.12, "beta": 102.63, "gamma": 89.73}, "sites": [["As", "2i", 0.0573, 0.1292, 0.1643], ["As", "2i", 0.1786, 0.8173, 0.3373], ["As", "2i", 0.3925, 0.6878, 0.6667], ["As", "2i", 0.3942, 0.3701, 0.8275], ["Se", "2i", 0.0545, 0.2848, 0.8804], ["Se", "2i", 0.0854, 0.0779, 0.3829], ["Se", "2i", 0.2316, 0.3792, 0.2438], ["Se", "2i", 0.2604, 0.4275, 0.6104], ["Se", "2i", 0.3219, 0.7824, 0.8853], ["Se", "2i", 0.4955, 0.881, 0.2551]], "relaxed_in": "r²SCAN+rVV10", "starting_structure": "a guess, made by putting other elements into another crystal's structure, and relaxing or resizing it with learned potentials"}, "ground_state": {"method": "r²SCAN+rVV10", "program": "our DFT code", "energy_above_hull_meV_per_atom": 21, "magnetic_order": "none"}, "notes_on_the_results": {"notes": ["Charges from +1 to −1 were calculated, in a supercell of 60 atoms whose images lie 11.0 Å apart. There, at one mean-value k-point, away from Γ, VASP relaxed 13 defect structures with PBEsol, and then, with r²SCAN+rVV10, the best at each charge that the defect held. A relaxation stops, often at its first step in the second functional, once it is predicted to gain under 4 meV more in the first or 8 meV in the second, and that gain is counted. One that runs out of steps may have up to 50 meV left. The size correction (after Kumagai and Oba) uses a static permittivity of 7.2 to 10.2 by axis. Of three sites it is on the one that is lowest at a charge of +1, by 0.09 and 0.30 eV in PBEsol. Its other charges were started only there, and on another site its levels may differ. Of the six sites that Se has, only three were calculated.", "Aligned by the mean electrostatic potential, HSE06's valence-band top lies 0.22 eV below r²SCAN+rVV10's, and its conduction-band bottom 0.27 eV above r²SCAN+rVV10's, whose gap is 1.41 eV with the supercell's settings. Unless it is said below, a deep level stays put while those edges move, so its depth changes by that edge's shift.", "The level (+1/−1) takes more than one electron at once (negative U), and there the charge 0 lies 0.33 eV higher.", "At a charge of +1, it has 1 As at 1.79 Å, where Se had 2 As at 2.42 Å (of which 1 As is now 3.10 Å away), and lies 0.8 Å off the site, and one As atom has moved 1.0 Å away from the defect's site. At a charge of −1, it has 1 As at 1.98 Å, where Se had 2 As at 2.42 Å (of which 1 As is now 3.16 Å away), and lies 1.5 Å off the site, and one As atom has moved 1.4 Å towards the defect's site.", "At a charge of 0 the defect can capture a hole from the valence-band top, which frees 1.01 eV. The atoms then move, by 11.0 amu^½ Å in mass-weighted distance, and give 0.44 eV to phonons, so the emission peaks at 0.57 eV. Of that relaxation, 0.02 eV is the correction for the cell's size, mostly for the ions' polarisation beyond it. The motion and its forces are only those within the cell. By the forces that set off that motion, the phonons' mean energy is 12 meV, and so the Huang–Rhys factor is 36. That makes the band 0.17 eV wide at half its height in the cold, and 0.36 eV at 300 K. The two states' parabolas cross 0.19 eV up, which is the classical barrier to capture without light. Any error in HSE06's gap passes into these energies. This capture is at the level (+1/0), 1.01 eV above the valence-band top and 0.89 eV below the conduction-band bottom. That isn't among the levels above, since the state at a charge of 0 misses being stable by 0.33 eV where it comes nearest. In that state, with one unpaired electron and 47% of the atoms' spin on one As, it has 1 As at 1.79 Å, where Se had 2 As at 2.42 Å (of which 1 As is now 3.45 Å away), and lies 0.8 Å off the site, and one As atom has moved 0.9 Å away from the defect's site. Stiff modes rule the phonons' mean energy, so the Huang–Rhys factor is a lower bound. In our tests in GaN, this method's emission peaks were 0.15 to 0.9 eV too low.", "The remaining notes are on the crystal's structure and ground state.", "The crystal lies 21 meV per atom above another structure of this formula, a measured one (COD 9011471) in space group P2_1/c."], "on_the_method": {"known_error": "Twenty donors' levels were 0.15 eV from measured ones on average, but the seven deeper than 0.1 eV were 0.4 off and the worst 1.4; formation energies were 0.5 eV off for Schottky and Frenkel pairs, nearly all in halides, and a like calculation of neutral oxygen vacancies was 0.8 eV off."}}, "run_times": {"this_property": ["Our DFT code, r²SCAN single point (20 atoms, 24 k-points): 25 s on 4 vCPUs (AMD EPYC).", "Our DFT code, r²SCAN single point (20 atoms, 72 k-points): 20 s on 16 vCPUs (AMD EPYC).", "Our DFT code, r²SCAN single point with band energies, 3 runs (20 atoms, 24 k-points): from 15 s (bands at 15 k-points) to 26 s (bands at 84 k-points) on 16 vCPUs (AMD EPYC), summing to 61 s.", "Our DFT code, HSE06 single point with band energies (20 atoms, 30 k-points, bands at 4 k-points): 6.8 min on 32 vCPUs (Intel Xeon).", "Our DFT code, r²SCAN single point with band energies (20 atoms, 45 k-points, bands at 4 k-points): 17 s on 16 vCPUs (Intel Xeon).", "Our DFT code, r²SCAN DFPT Γ-point phonons, permittivity and Born charges with their ground state (20 atoms, 36 k-points, further k-points of its own for the field's response): 4.5 min on 16 vCPUs (Intel Xeon).", "pydefect, finite-size charge corrections, 14 runs: 2 to 3 s each on 4 vCPUs (AMD EPYC), summing to 37 s.", "Its runs, timed or not, include those on the perfect crystal, and any on an element, but not those behind its hull of competing phases."]}}